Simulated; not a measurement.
{"material": "amorphous SiO₂/largely crystalline HfO₂ with an oxide layer of 50% La and 50% Y", "family": "dipole layers between amorphous silica and largely crystalline hafnia", "design": {"dopant": "Y", "codopant": "La", "share": 50}, "added_cations_1e14_per_cm2": {"La": 3.63, "Y": 3.63}, "method": "Learned potentials made this structure. NEP89 quenched the two films, and PET-MAD relaxed them, and then, with every mass set to 25 u, melted the middle of the stack at 5000 K, held it at 3200 K for 4.5 ps, cooled it to 1400 K in 9 ps and then to 100 K, and relaxed it. r²SCAN at 500 eV (PAW, Γ point, dipole correction) then relaxed it for up to 12 steps, towards 0.12 eV/Å. Atoms tagged 0 stayed where the potentials put them, and those tagged 2 moved as one body. The undoped stacks' and crystalline oxides' values were calculated beforehand in the DFT code, with the same PAW files. A threshold shift is the vacuum step of a blank, which is the same stack with a layer of HfO₂, less this stack's.", "check_against_measurements": "This method missed its check: for six elements, differences between mean shifts were 0.32 V off, where 0.25 was allowed and predicting no change gives 0.44. That supports a large change's direction, and not its size. The other quantities are unchecked. Measured with Y alone, in other stacks: −0.14 V for 0.1 nm of its oxide, and −0.22 V for 0.7 nm (Zheng et al., IEEE Transactions on Electron Devices, 2022).", "limits": "There is no silicon channel, gate metal or fixed charge, and the layer was put at the interface by hand. The potentials have no explicit long-range electrostatics. PET-MAD's energies favour large dipoles more than r²SCAN's do, so it probably exaggerates differences between layers. The slab's free faces can set its gap. The melt's height is fixed by an assumed volume for each oxide, which the added thickness mostly repeats.", "note": "This is one small glass. Its step scatters from glass to glass by 0.6 to 1.2 V, depending on the layer, so only the mean of many is a prediction. A state's shares are as the DFT code divides it among the atoms, and another division would give other shares.", "zero_of_the_shifts": "The blank only adds HfO₂ to HfO₂, which should shift nothing, yet its vacuum step lies 0.26 ± 0.05 V from that of the stack with no layer, for an unknown cause. So the zero of these shifts is unsure by about that much, and those from the blank were mostly more negative than the measured ones.", "threshold_shift_of_all_cells_V": {"mean": -0.47, "standard_error": 0.073, "cells": 127, "mean_from_the_stack_with_no_layer": -0.209}, "r2SCAN": {"vacuum_step_hafnia_less_silica_eV": -1.777, "slab_gap_eV": 4.327, "highest_filled_state_shares": {"O": 0.93, "Si": 0.0, "Hf": 0.01, "La": 0.03, "Y": 0.02}, "lowest_empty_state_shares": {"O": 0.45, "Si": 0.0, "Hf": 0.46, "La": 0.02, "Y": 0.08}, "threshold_shift_V": 0.686, "largest_force_left_eV_per_angstrom": 0.079, "dopants": {"La": {"effective_coordination_number": 5.24, "oxygen_bond_angstrom": 2.426, "share_of_its_oxygens_on_Si": 0.33, "share_of_its_oxygens_on_Hf": 0.56}, "Y": {"effective_coordination_number": 4.57, "oxygen_bond_angstrom": 2.193, "share_of_its_oxygens_on_Si": 0.12, "share_of_its_oxygens_on_Hf": 0.76}}, "Si_O_Si_bridges": 45, "oxygens_on_one_Si": 6, "O_O_bonds": 0}, "structure_from_the_learned_potentials": {"cell_angstrom": [10.5, 10.5, 30.0], "elements": "O O O Si O O Si Si O O O O O O Si O O Si Si O O O Si O O Si Si Si Si O O O Si Si O O O O O O O O O Si O Si O O O O O O Si Si Si O Si O Si O Si O O Si O Si Si O O O O O O O Hf Hf O O O Hf O O O Hf O Hf Hf O O O O Hf O Hf O O Hf O Hf O Hf O O Hf O Hf O O O O O O Hf O O O O Hf Hf Hf O O O O O Hf O Hf O O O Hf Hf Hf O O Hf O Hf O O O O O La O O La O O O O Y La Y La Y O O O Y O O O", "tags": "01010100010011000111100111110000001010000111001100110011100000001111001121211112211112222111111121111222212212222111221122211112121121122122112111111111111111111111", "positions_angstrom": [[1.491, 1.993, 9.042], [2.733, 3.985, 10.574], [9.067, 2.102, 5.536], [6.162, 6.332, 11.224], [9.126, 8.83, 7.694], [9.594, 6.349, 12.065], [10.117, 4.784, 8.418], [3.852, 3.66, 6.705], [1.049, 8.034, 7.76], [3.488, 9.285, 10.523], [8.272, 7.332, 5.693], [5.706, 0.946, 8.263], [7.272, 2.04, 10.1], [0.341, 10.151, 9.091], [5.2, 6.271, 7.32], [8.322, 10.027, 5.498], [3.523, 3.583, 8.265], [0.581, 0.978, 9.938], [1.596, 0.069, 12.839], [0.573, 4.448, 12.754], [7.866, 8.534, 11.734], [2.605, 4.09, 5.793], [10.39, 8.672, 8.696], [1.258, 0.516, 11.311], [8.676, 3.67, 11.824], [8.486, 2.146, 11.199], [6.559, 9.218, 11.015], [9.928, 4.731, 11.67], [1.323, 4.971, 6.167], [8.034, 4.657, 5.89], [4.728, 7.453, 6.314], [4.507, 6.543, 8.767], [7.152, 0.854, 9.014], [3.943, 8.838, 6.61], [2.874, 6.839, 10.432], [4.949, 4.838, 6.615], [10.21, 4.779, 10.038], [9.481, 3.463, 7.714], [6.614, 1.457, 5.817], [8.233, 0.871, 7.795], [0.058, 4.29, 5.428], [7.184, 9.885, 9.696], [5.552, 10.345, 11.679], [3.817, 7.918, 9.549], [1.112, 4.947, 7.795], [1.286, 8.006, 6.148], [9.768, 1.816, 10.281], [3.775, 1.538, 10.283], [4.82, 10.1, 6.183], [6.773, 6.34, 7.581], [6.241, 2.666, 14.292], [9.872, 7.879, 10.015], [9.26, 3.594, 6.097], [5.319, 1.043, 6.673], [2.895, 2.747, 9.518], [3.29, 4.38, 18.104], [3.968, 0.166, 11.166], [9.29, 6.03, 7.778], [9.034, 8.709, 6.069], [0.013, 8.662, 5.42], [8.076, 6.075, 6.697], [2.578, 8.879, 5.759], [1.52, 6.485, 5.67], [8.101, 0.973, 6.172], [6.29, 6.278, 12.802], [3.46, 5.385, 11.002], [8.753, 7.317, 11.039], [3.297, 5.574, 12.591], [3.565, 8.89, 8.189], [4.25, 2.17, 6.277], [3.303, 0.426, 12.684], [8.28, 1.132, 12.398], [6.891, 5.369, 23.874], [9.519, 3.222, 15.533], [4.179, 5.606, 23.974], [4.328, 0.572, 19.831], [1.441, 9.011, 13.12], [2.59, 1.638, 19.18], [7.499, 3.825, 20.787], [4.295, 1.704, 24.013], [8.203, 0.255, 24.016], [5.27, 2.48, 19.706], [8.479, 7.447, 19.369], [9.198, 5.731, 20.287], [6.166, 0.268, 20.569], [6.96, 7.297, 23.187], [1.397, 3.562, 22.405], [5.257, 7.319, 24.407], [10.476, 3.486, 23.993], [0.124, 7.263, 20.662], [0.736, 10.048, 20.464], [9.375, 3.612, 17.46], [3.316, 7.541, 16.025], [1.823, 8.223, 19.9], [8.302, 1.297, 21.59], [5.238, 9.889, 15.649], [9.553, 9.077, 23.809], [2.805, 7.17, 21.231], [1.61, 3.439, 18.865], [5.505, 8.215, 17.822], [9.271, 9.173, 20.092], [8.019, 8.055, 24.58], [8.306, 6.179, 22.043], [9.169, 5.106, 23.567], [5.686, 1.953, 22.58], [1.287, 0.28, 18.252], [2.709, 2.113, 22.932], [4.889, 5.393, 22.159], [0.244, 1.976, 18.015], [2.325, 5.019, 23.411], [2.974, 10.495, 24.173], [8.478, 9.01, 22.098], [6.381, 3.875, 22.425], [0.694, 6.714, 15.772], [5.812, 5.588, 19.14], [2.271, 6.78, 18.627], [10.252, 6.766, 24.053], [4.168, 8.933, 23.643], [3.877, 9.177, 16.912], [6.909, 9.859, 17.185], [4.626, 3.654, 24.488], [5.487, 0.014, 24.133], [8.014, 3.293, 23.472], [7.778, 0.45, 15.871], [10.215, 4.214, 19.405], [7.258, 1.935, 19.893], [8.581, 5.502, 17.692], [9.38, 1.798, 23.35], [2.805, 4.999, 15.024], [0.201, 0.349, 23.961], [3.062, 9.541, 18.923], [6.607, 6.51, 17.639], [6.823, 0.113, 22.508], [2.333, 5.925, 16.707], [2.243, 10.413, 16.62], [2.872, 7.347, 23.869], [1.682, 0.217, 22.44], [3.748, 2.428, 15.51], [1.288, 6.824, 22.662], [5.793, 8.768, 22.24], [0.405, 1.849, 21.898], [10.49, 5.09, 21.968], [0.83, 8.793, 22.776], [3.439, 10.109, 21.587], [5.173, 3.128, 17.362], [7.603, 6.32, 10.436], [8.154, 10.341, 18.917], [1.473, 6.769, 13.483], [0.948, 1.103, 13.868], [7.672, 2.684, 18.069], [5.09, 5.196, 10.78], [2.275, 4.122, 20.65], [9.723, 7.384, 17.162], [5.074, 4.843, 14.117], [8.261, 1.863, 14.403], [1.395, 3.099, 14.861], [3.877, 5.583, 20.032], [5.796, 5.275, 16.324], [7.815, 8.092, 16.677], [0.202, 8.949, 18.374], [4.816, 1.032, 14.353], [5.224, 0.426, 18.007], [0.931, 4.327, 17.099], [5.572, 7.884, 10.667]]}, "structure_after_r2SCAN": {"cell_angstrom": [10.5, 10.5, 30.0], "elements": "O O O Si O O Si Si O O O O O O Si O O Si Si O O O Si O O Si Si Si Si O O O Si Si O O O O O O O O O Si O Si O O O O O O Si Si Si O Si O Si O Si O O Si O Si Si O O O O O O O Hf Hf O O O Hf O O O Hf O Hf Hf O O O O Hf O Hf O O Hf O Hf O Hf O O Hf O Hf O O O O O O Hf O O O O Hf Hf Hf O O O O O Hf O Hf O O O Hf Hf Hf O O Hf O Hf O O O O O La O O La O O O O Y La Y La Y O O O Y O O O", "tags": "01010100010011000111100111110000001010000111001100110011100000001111001121211112211112222111111121111222212212222111221122211112121121122122112111111111111111111111", "positions_angstrom": [[1.491, 1.993, 9.042], [2.671, 4.009, 10.564], [9.067, 2.102, 5.536], [6.091, 6.371, 11.246], [9.126, 8.83, 7.694], [9.522, 6.351, 12.052], [10.117, 4.784, 8.418], [3.852, 3.66, 6.705], [1.049, 8.034, 7.76], [3.482, 9.302, 10.505], [8.272, 7.332, 5.693], [5.706, 0.946, 8.263], [7.253, 2.035, 10.098], [0.324, 10.153, 9.099], [5.2, 6.271, 7.32], [8.322, 10.027, 5.498], [3.523, 3.583, 8.265], [0.569, 0.991, 9.928], [1.633, 0.089, 12.792], [0.448, 4.419, 12.767], [7.844, 8.541, 11.712], [2.605, 4.09, 5.793], [10.39, 8.672, 8.696], [1.268, 0.551, 11.288], [8.583, 3.7, 11.779], [8.461, 2.157, 11.193], [6.55, 9.228, 10.976], [9.85, 4.74, 11.652], [1.323, 4.971, 6.167], [8.034, 4.657, 5.89], [4.728, 7.453, 6.314], [4.507, 6.543, 8.767], [7.152, 0.854, 9.014], [3.943, 8.838, 6.61], [2.807, 6.864, 10.361], [4.949, 4.838, 6.615], [10.188, 4.784, 10.037], [9.481, 3.463, 7.714], [6.614, 1.457, 5.817], [8.233, 0.871, 7.795], [0.058, 4.29, 5.428], [7.207, 9.871, 9.661], [5.572, 10.377, 11.602], [3.804, 7.927, 9.536], [1.112, 4.947, 7.795], [1.286, 8.006, 6.148], [9.756, 1.821, 10.299], [3.779, 1.574, 10.283], [4.82, 10.1, 6.183], [6.773, 6.34, 7.581], [5.771, 2.929, 13.936], [9.841, 7.858, 9.996], [9.26, 3.594, 6.097], [5.319, 1.043, 6.673], [2.882, 2.763, 9.521], [2.72, 4.471, 18.106], [3.989, 0.181, 11.131], [9.29, 6.03, 7.778], [9.034, 8.709, 6.069], [0.013, 8.662, 5.42], [8.076, 6.075, 6.697], [2.578, 8.879, 5.759], [1.52, 6.485, 5.67], [8.101, 0.973, 6.172], [6.197, 6.394, 12.827], [3.35, 5.433, 10.996], [8.7, 7.314, 11.005], [3.094, 5.67, 12.57], [3.565, 8.89, 8.189], [4.25, 2.17, 6.277], [3.324, 0.388, 12.646], [8.249, 1.191, 12.43], [6.273, 5.374, 23.773], [9.036, 3.257, 15.482], [3.561, 5.611, 23.873], [3.742, 0.606, 19.74], [1.369, 9.052, 13.079], [1.99, 1.675, 19.146], [6.921, 3.817, 20.71], [3.678, 1.708, 23.912], [7.585, 0.259, 23.915], [4.709, 2.505, 19.678], [7.717, 7.523, 19.311], [8.576, 5.738, 20.167], [5.574, 0.25, 20.469], [6.343, 7.301, 23.087], [0.779, 3.567, 22.304], [4.64, 7.324, 24.306], [9.859, 3.491, 23.892], [-0.513, 7.269, 20.465], [0.107, 10.082, 20.368], [8.855, 3.658, 17.409], [2.694, 7.552, 15.823], [1.199, 8.29, 19.829], [7.714, 1.276, 21.481], [4.55, 9.78, 15.594], [8.936, 9.081, 23.708], [2.161, 7.21, 21.148], [1.051, 3.471, 18.832], [4.907, 8.307, 17.785], [8.59, 9.22, 19.958], [7.402, 8.059, 24.48], [7.688, 6.184, 21.942], [8.552, 5.111, 23.467], [5.068, 1.958, 22.48], [0.681, 0.324, 18.209], [2.092, 2.118, 22.831], [4.272, 5.398, 22.058], [-0.328, 2.025, 17.92], [1.707, 5.024, 23.31], [2.356, 10.5, 24.072], [7.86, 9.015, 21.998], [5.763, 3.88, 22.325], [0.156, 6.706, 15.706], [5.249, 5.666, 19.14], [1.832, 6.968, 18.488], [9.635, 6.771, 23.953], [3.551, 8.938, 23.542], [3.184, 9.13, 16.84], [6.186, 9.951, 17.006], [4.009, 3.658, 24.387], [4.869, 0.019, 24.033], [7.396, 3.298, 23.371], [6.648, 0.772, 15.583], [9.656, 4.189, 19.368], [6.691, 1.915, 19.792], [8.132, 5.596, 17.779], [8.763, 1.803, 23.25], [2.418, 5.028, 15.052], [-0.416, 0.353, 23.86], [2.453, 9.608, 18.857], [6.11, 6.685, 17.743], [6.205, 0.118, 22.407], [1.783, 5.933, 16.685], [1.593, 10.4, 16.572], [2.254, 7.351, 23.768], [1.065, 0.222, 22.339], [3.437, 2.502, 15.61], [0.671, 6.828, 22.561], [5.176, 8.772, 22.139], [-0.211, 1.86, 21.794], [9.876, 5.11, 21.865], [0.213, 8.797, 22.676], [2.815, 10.1, 21.49], [4.684, 3.319, 17.394], [7.531, 6.308, 10.452], [7.537, 10.443, 18.766], [1.279, 6.854, 13.543], [1.092, 1.141, 13.85], [7.142, 2.756, 18.005], [4.988, 5.246, 10.859], [1.69, 4.189, 20.591], [9.164, 7.453, 17.009], [4.813, 5.044, 14.107], [7.706, 2.11, 14.261], [1.03, 3.128, 14.824], [3.288, 5.672, 19.981], [5.461, 5.412, 16.365], [7.254, 8.255, 16.595], [-0.445, 8.996, 18.283], [4.544, 1.143, 14.469], [4.628, 0.496, 17.928], [0.399, 4.39, 17.073], [5.544, 7.907, 10.637]]}, "run_times": ["melt and quench of 2 cells with the learned potential PET-MAD, 64 runs (164 atoms): 2,555 to 6,030 s each on 4 vCPUs (AMD EPYC, Intel Xeon).", "r²SCAN relaxation, 128 runs (164 atoms): 91 to 1,056 s each on 16 vCPUs (AMD EPYC, Intel Xeon).", "HSE06 single point, 4 runs (164 atoms): 394 to 1,043 s each on 16 vCPUs (AMD EPYC, Intel Xeon)."]}